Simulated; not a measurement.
{"formula": "ScMgZr2O", "space_group": "P4/mmm", "property": "electric field gradients and quadrupole couplings", "method": {"name": "r²SCAN", "program": "dft", "known_error": "In our tests on 74 crystals, 83 quadrupole couplings of various elements lay typically 10% from the measured ones, and within 25% four times in five, though small ones can be far off."}, "notes": ["The gradients are for atoms at rest. Vzz is the tensor's principal value of largest size. A coupling is the size of eQVzz/h, for the isotope's tabulated quadrupole moment Q (Stone, IAEA, INDC(NDS)-0833, 2021)."], "caution": "Some of these results are doubtful; see the notes after them.", "structure": {"cell": {"a": 4.541, "c": 4.374}, "sites": [["Sc", "1a", 0, 0, 0], ["Mg", "1c", 0.5, 0.5, 0], ["Zr", "2e", 0, 0.5, 0.5], ["O", "1b", 0, 0, 0.5]], "relaxed_in": "r²SCAN", "starting_structure": "a calculated one from the Alexandria database"}, "values": {"sites": {"Sc": {"Vzz_1e21_V_per_m2": -1.97, "asymmetry": 0.0, "Vzz_axis": "along c (towards a neighbouring O)", "isotope": "45Sc", "quadrupole_coupling_size_MHz": 10.5, "highest_NQR_line_MHz": 2.25}, "Mg": {"Vzz_1e21_V_per_m2": -0.26, "asymmetry": 0.0, "isotope": "25Mg", "quadrupole_coupling_size_MHz": 1.26, "highest_NQR_line_MHz": 0.377}, "Zr": {"Vzz_1e21_V_per_m2": 4.3, "asymmetry": 0.2, "isotope": "91Zr", "quadrupole_coupling_size_MHz": 18.3, "highest_NQR_line_MHz": 5.44}, "O": {"Vzz_1e21_V_per_m2": -1.36, "asymmetry": 0.0, "isotope": "17O", "quadrupole_coupling_size_MHz": 0.84, "highest_NQR_line_MHz": 0.252}}}, "ground_state": {"method": "r²SCAN", "program": "dft", "energy_above_hull_meV_per_atom": 120, "magnetic_order": "none"}, "notes_on_the_results": {"notes": ["At Mg, Zr and O, a coarser mesh of k-points may change the gradient by up to a quarter, or by 0.04 × 10²¹ V/m² where it is small."]}, "run_times": {"this_property": ["r²SCAN single point with electric field gradients, 2 runs (5 atoms): 14 s (1,960 k-points) and 21 s (4,212 k-points) on 4 vCPUs (AMD EPYC)."]}}